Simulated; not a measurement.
{"formula": "Y8Ru3Pt2", "space_group": "Cmmm", "property": "optical response and colour of a metal", "method": {"name": "r²SCAN", "program": "dft", "known_error": "In our tests on 21 metals, its reflectance near 633 nm missed the measured one by 4 percentage points in the median, but by 19 to 28 in copper, TiN and AuAl₂, and in an earlier test by 38 in VN."}, "notes": ["The spectrum is that of independent particles, without local fields or spin–orbit coupling. The free electrons' damping isn't calculated, but taken as 0.1 eV. The transitions between bands are smeared by 0.1 eV, and their lifetimes, which would smooth peaks and dips, are left out.", "A reflectance is a flat surface's at normal incidence, and the colour is that of its mirror reflection in daylight. They and ε are means over polarisations. The film is free-standing and has that mean ε, and the sunlight is AM1.5G. The sphere is far smaller than the wavelength, and a value for a range is a mean over photon energy.", "The lowest plasmon is taken as the first energy at which ε₁ rises through zero with an ε₂ under 2, or under 5 if that zero is sharp. The strongest peak of energy loss can lie far higher. Over 8 eV ε₁ often grazes zero, so the plasmon can be many eV wide, and another zero could have counted. Its energy hasn't been tested against measurement."], "structure": {"cell": {"a": 9.641, "b": 13.674, "c": 4.823}, "sites": [["Y", "4i", 0, 0.1193, 0], ["Y", "4i", 0, 0.3785, 0], ["Y", "8q", 0.2499, 0.1197, 0.5], ["Ru", "2c", 0.5, 0, 0.5], ["Ru", "4g", 0.2512, 0, 0], ["Pt", "4j", 0, 0.2504, 0.5]], "relaxed_in": "r²SCAN", "starting_structure": "a calculated one from the Alexandria database"}, "values": {"unscreened_plasma_energy_of_free_electrons_eV": 2.9, "least_unscreened_plasma_energy_over_polarisations_eV": 2.62, "polarisation_of_plasmon_and_onset": "along b", "lowest_plasmon_eV": 11.83, "interband_onset_eV": null, "reflectance_percent": {"450 nm": 48, "550 nm": 51, "633 nm": 50, "650 nm": 49}, "permittivity_at_633_nm": {"ε1": 1.9, "ε2": 17}, "interband_ε2": {"0.5 eV": 56, "0.75 eV": 40, "1 eV": 30, "1.25 eV": 25, "1.5 eV": 17, "2 eV": 17, "3 eV": 8.7, "5 eV": 8.5}, "colour_CIELAB": {"L*": 77, "a*": -2, "b*": 2, "C*": 3}, "sunlight_absorbed_by_an_opaque_piece_percent": 45, "daylight_through_a_10_nm_film_percent": 27, "width_of_hyperbolic_range_eV": 0.0, "absorption_of_a_small_sphere_in_water_um2_per_um3": {"400 to 700 nm": 20, "700 to 1350 nm": 6.9}, "mean_interband_ε2_from_800_to_2500_nm": 32}, "ground_state": {"method": "r²SCAN", "program": "dft", "energy_above_hull_meV_per_atom": 23, "magnetic_order": "none"}, "notes_on_the_results": {"notes": ["The free electrons' plasma energy is 2.90 eV (2.6 along a, 3.2 along b and 2.8 along c). The plasmon is given for light polarised along b, where the crystal conducts best. That polarisation's ε₁ first rises through zero at 1.07 eV, but with an ε₂ of 31 that is too damped to count as a plasmon. The lowest zero that is sharp, or has little loss, is the plasmon at 11.83 eV.", "Up to 8 eV, the mean ε₂ of the transitions between bands has a local peak of 11 at 4.1 eV. For light polarised along b, the ε₂ of the transitions between bands is already over 1 at 0.3 eV, the lowest energy that is looked at, so no onset is given. A clear window, in which it stays under 1 just above the plasmon, is looked for only where the plasmon lies under 5 eV.", "At 633 nm, by axis, ε is 4.5 + 17i along a, −1.7 + 16i along b and 2.9 + 18i along c. Depending on the polarisation, it reflects 47% along a, 52% along b and 49% along c, a contrast of 5 points.", "The absorption of a small sphere of it in water has no strong, clear peak between 0.5 and 5 eV, but rises to 56 μm² per μm³ by 5 eV. The sphere's plasmon needs ε₁ near −3.5 and a small ε₂.", "From 1.60 eV to 2.25 eV, ε₁ is negative for one polarisation and positive for another, and that is the widest of several such stretches. But to count as hyperbolic it has to be larger in size than ε₂ in both, and no such range is 0.05 eV wide. Within that stretch it comes nearest at 1.69 eV, where ε is 2.5 + 13i along a, −3.3 + 19i along b and 2.5 + 14i along c."]}, "run_times": {"this_property": ["r²SCAN single point with independent-particle optics (13 atoms, 224 k-points, 112-point k-mesh for the optics, 242 bands, k·p interpolation between the k-points): 4.0 min on 4 vCPUs (AMD EPYC)."]}}